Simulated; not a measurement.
{"formula": "Ag4Hg3Sn2Se9", "space_group": "P1", "property": "band gap under pressure", "method": {"name": "r²SCAN+rVV10, from cells of slightly less and more volume with the shape and atoms relaxed, at 0 K", "program": "dft", "known_error": "In our tests of r²SCAN on nine mostly stiff crystals without moments, the gap's dE/d ln V was on average 1.0 eV from the measured one and its dE/dP 7 meV per GPa, though a soft crystal's error per GPa can be many times that."}, "notes": ["The slopes leave out spin–orbit coupling, which can change them.", "The remaining notes are on the crystal's structure and ground state.", "r²SCAN+rVV10 puts Cu's and Ag's filled d levels too high, so such a compound's gap is typically 0.6 to 1.1 eV too narrow, and can close."], "caution": "Some of these results are doubtful; see the notes after them.", "values": {"gap_slope_with_pressure_meV_per_GPa": null, "gap_slope_with_log_volume_eV": null, "least_direct_gap_slope_with_log_volume_eV": null, "hydrostatic_bulk_modulus_GPa": 33.7}, "structure": {"cell": {"a": 7.378, "b": 7.234, "c": 10.409, "alpha": 93.43, "beta": 89.21, "gamma": 119.06}, "sites": [["Ag", "1a", 0, 0, 0], ["Ag", "1a", 0.0659, 0.6698, 0.2767], ["Ag", "1a", 0.0318, 0.348, 0.6717], ["Ag", "1a", 0.3008, 0.6136, -0.1065], ["Hg", "1a", 0.3139, 0.4265, 0.3386], ["Hg", "1a", 0.8131, 0.8084, 0.5416], ["Hg", "1a", 0.6887, 0.0466, 0.2542], ["Sn", "1a", 0.3714, 1.0151, 0.6146], ["Sn", "1a", 0.6569, 0.3387, -0.0367], ["Se", "1a", -0.0422, 0.3379, 0.4113], ["Se", "1a", 0.0542, 0.0065, 0.729], ["Se", "1a", 0.4078, 0.6944, 0.658], ["Se", "1a", 0.3436, 1.0438, 0.3731], ["Se", "1a", 0.3401, 0.3562, 0.0456], ["Se", "1a", 0.6812, 0.366, 0.7123], ["Se", "1a", 0.6359, -0.0166, 0.0061], ["Se", "1a", 0.6955, 0.6849, 0.3146], ["Se", "1a", 1.0104, 0.649, 0.0267]], "relaxed_in": "r²SCAN+rVV10", "starting_structure": "a calculated one from the Materials Project"}, "ground_state": {"method": "r²SCAN+rVV10", "program": "dft", "energy_above_hull_meV_per_atom": 28, "band_gap_eV": 0.52, "band_gap_with_spin_orbit_eV": 0.49, "magnetic_order": "none"}, "notes_on_the_results": {"notes": ["With 2% less and more volume (steps of 0.02 in ln V), and the shape and atoms relaxed, the pressure changes by +0.71 and −0.64 GPa, which is a bulk modulus of 33.7 GPa. Each 1% of volume changes a by 0.24%, b by 0.58% and c by 0.24%, and the angles too.", "The r²SCAN+rVV10 gap changes by +57 meV when squeezed and by −74 meV when stretched. Those make no single slope. The squeezed side alone gives a dE/d ln V of −2.87 eV and the stretched side −3.69, and neither counts as a result.", "The least direct gap changes by +57 meV when squeezed and by −74 meV when stretched. Those make no single slope. The squeezed side alone gives a dE/d ln V of −2.87 eV and the stretched side −3.69, and neither counts as a result.", "The remaining notes are on the crystal's structure and ground state.", "The crystal's relaxation moved far from the starting structure."]}, "run_times": {"this_property": ["r²SCAN+rVV10 relaxation in a fixed cell, 9 runs (18 atoms, 90 k-points): from 95 s (5 steps) to 3.9 min (7 steps) on 16 vCPUs (AMD EPYC), summing to 28 min.", "r²SCAN+rVV10 single point with band energies, 3 runs (18 atoms, bands at 52 k-points): from 33 s (60 k-points) to 48 s (75 k-points) on 16 vCPUs (AMD EPYC), summing to 2.1 min.", "Together these used 8.0 vCPU-hours."]}}